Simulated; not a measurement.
{"material": "amorphous B₆₉Al₃₁ oxide", "family": "silicate glasses and oxynitrides", "design": {"base": "B", "second": "Al", "second_percent": 31, "third": null, "third_percent": 0, "fourth": null, "fourth_percent": 0, "nitrogen": 0}, "nominal_atomic_percent": {"Al": 12.4, "B": 27.6, "O": 60.0}, "method": "One cell of this glass, which learned potentials quenched from the melt and DFT then relaxed. One cell's values scatter about the glass's. Springs kept the hot anions from pairing. So fast a quench leaves more disorder than a real glass has, and the composition may really crystallise or unmix. VASP then calculated the cells in r²SCAN+rVV10 at one k-point, without spin. A cell counts as relaxed if no force is over 0.15 eV/Å. A learned potential proposes how the ions follow a strain or a field, and directions in which it slides are pinned. That can leave one cell's modulus a fifth too high. The moduli are Voigt's averages, an upper bound. Neighbours are counted within 1.32 times the cation's usual distance to its three nearest anions, and their means are over the cations. The mean bond length averages each kind of bond's median. The formation energy is from the elements' crystals and molecules, whose runs had their own cutoff and k-meshes, with no correction. The electrons' responses are plain r²SCAN's. The spectrum is of independent electrons on a finer mesh, with the empty bands raised by HSE06's shift. Tauc's line is fitted where α is 30,000 to 200,000 per cm, and no gap is given where it ends well below the cells' lowest transitions. The index is at 633 nm, from ε∞ in a finite field, with that spectrum's dispersion.", "check_against_measurements": {"summary": "Against measurements on dense films and bulk glasses of oxides and oxynitrides, this method's mean error, and its root-mean-square error in a change, were: density 1% low and 5% (45 cases); Young's modulus 18% low and 21% (29 cases); index 1% high and 3% (34 cases); dielectric constant κ 3% low and 37% (76 cases); Tauc gap 13% low and 23% (31 cases, and 1 with no value). Over amorphous materials of all sorts, they were 1% high and 2% for 50 bond lengths, and 1% high and 13% for 53 coordination numbers. No formation energy or thermal conductivity was compared.", "properties": {"density": {"bar": "met", "least_change_taken_as_resolved": "12%"}, "Young's modulus": {"bar": "missed, with an error in a change of 21% (23% among films), against a bar of 11% and 64% for predicting no change", "least_change_taken_as_resolved": "26%"}, "refractive index": {"bar": "missed, with an error in a change of 4.1% among films, against a bar of 3.5% and 19% for predicting no change", "least_change_taken_as_resolved": "7%"}, "dielectric constant κ": {"bar": "missed, with an error in a change of 37% (45% among films), against a bar of 15% and 90% for predicting no change", "least_change_taken_as_resolved": "57%"}, "Tauc gap": {"bar": "missed, with an error in a change of 23%, against a bar of 9% and 39% for predicting no change", "least_change_taken_as_resolved": "26%"}, "mean bond length": {"bar": "missed, with an error in a change of 2.7% among films, against a bar of 2% and 22% for predicting no change", "least_change_taken_as_resolved": "4%"}, "mean coordination number": {"bar": "missed, with an error in a change of 13% (15% among films), against a bar of 10% and 69% for predicting no change", "least_change_taken_as_resolved": "17%"}}}, "atoms_in_the_cell": {"Al": 12, "B": 28, "O": 60}, "density_g_per_cm3": 2.273, "youngs_modulus_gpa": 36.156, "mean_coordination": 3.4, "mean_bond_length_angstrom": 1.52, "formation_energy_ev_per_atom": -2.701, "bulk_modulus_gpa": 31.084, "shear_modulus_gpa": 13.841, "failures": [], "structure_from_the_learned_potential": {"cubic_cell_side_angstrom": 10.511, "positions_angstrom": {"Al": [[9.892, 9.014, 2.375], [7.005, 8.813, 4.138], [3.847, 9.839, 7.203], [2.374, 8.902, 1.218], [4.619, 6.948, 3.247], [7.011, 3.347, 8.473], [7.601, 7.088, 2.159], [3.26, 2.36, 6.577], [0.29, 6.82, 0.189], [6.847, 6.016, 7.508], [2.338, 7.523, 8.849], [5.341, 8.017, 9.262]], "B": [[5.409, 2.691, 4.755], [5.836, 5.389, 10.067], [4.282, 6.021, 5.994], [8.637, 7.951, 10.45], [0.873, 5.21, 2.276], [7.344, 3.991, 5.537], [0.312, 0.426, 0.836], [0.587, 6.308, 4.509], [8.809, 2.198, 3.13], [4.666, 1.503, 8.868], [9.412, 10.342, 7.345], [1.712, 0.303, 5.592], [7.133, 1.18, 1.425], [1.975, 7.873, 3.412], [1.262, 2.443, 0.385], [9.677, 2.038, 8.479], [8.649, 4.65, 3.473], [7.288, 10.058, 10.241], [4.809, 4.5, 1.545], [2.643, 5.049, 7.483], [4.731, 10.209, 0.088], [5.814, 0.758, 3.333], [1.454, 3.164, 8.599], [9.133, 5.744, 5.944], [6.384, 8.585, 6.817], [2.619, 3.578, 1.967], [9.776, 0.575, 5.038], [10.153, 8.18, 8.285]], "O": [[2.437, 3.619, 7.631], [1.901, 3.104, 9.863], [0.948, 8.154, 8.047], [5.06, 1.802, 3.784], [0.18, 1.663, 0.175], [8.407, 4.845, 5.013], [8.344, 9.279, 10.053], [3.905, 3.466, 1.608], [1.976, 1.624, 5.731], [5.704, 4.421, 0.496], [1.084, 8.623, 2.686], [0.424, 5.314, 1.009], [7.551, 7.212, 0.407], [4.604, 3.024, 5.759], [8.513, 2.609, 8.752], [6.546, 7.776, 7.989], [2.365, 5.808, 8.531], [3.814, 1.097, 7.793], [4.013, 9.34, 0.763], [7.902, 2.036, 2.133], [3.758, 8.535, 8.494], [5.254, 5.797, 6.888], [0.263, 2.837, 8.115], [1.741, 2.579, 1.645], [8.988, 0.373, 6.137], [9.691, 7.872, 1.047], [0.501, 10.481, 4.967], [7.154, 4.006, 6.839], [9.84, 0.671, 8.315], [9.204, 1.217, 3.979], [6.377, 10.404, 4.16], [7.437, 0.832, 0.14], [0.135, 5.769, 3.327], [9.843, 0.057, 1.685], [3.17, 7.896, 2.741], [5.055, 6.491, 9.993], [8.036, 5.503, 2.701], [6.144, 7.77, 2.959], [1.883, 7.575, 0.069], [2.579, 9.852, 6.025], [4.402, 0.886, 10.065], [2.083, 4.672, 2.614], [5.535, 9.634, 6.899], [4.427, 6.798, 4.922], [4.832, 5.487, 2.417], [9.326, 9.003, 7.569], [1.639, 7.167, 4.511], [1.451, 10.25, 0.615], [3.039, 5.422, 6.254], [10.413, 6.081, 5.652], [8.521, 6.156, 7.013], [6.759, 5.054, 9.056], [7.044, 8.173, 5.732], [8.499, 8.401, 3.233], [5.96, 9.561, 10.053], [6.669, 3.307, 4.597], [9.294, 3.478, 3.292], [5.573, 2.435, 8.666], [5.996, 0.629, 1.949], [9.636, 7.348, 9.348]]}}, "structure_relaxed_by_dft": {"cubic_cell_side_angstrom": 10.505, "positions_angstrom": {"Al": [[9.927, 8.96, 2.414], [7.061, 8.836, 4.21], [3.809, 9.834, 7.211], [2.494, 8.789, 1.202], [4.706, 7.003, 3.239], [7.052, 3.29, 8.469], [7.677, 7.182, 2.128], [3.189, 2.325, 6.576], [0.201, 6.821, 0.217], [6.855, 6.139, 7.554], [2.255, 7.54, 8.8], [5.232, 8.032, 9.453]], "B": [[5.335, 2.701, 4.713], [5.772, 5.324, 9.989], [4.479, 5.97, 5.909], [8.524, 7.978, 10.419], [0.857, 5.234, 2.295], [7.296, 3.918, 5.543], [0.523, 0.382, 0.901], [0.57, 6.308, 4.533], [8.791, 2.228, 3.146], [4.635, 1.498, 8.892], [9.303, 10.371, 7.321], [1.707, 0.247, 5.54], [7.108, 1.18, 1.435], [2.008, 7.81, 3.411], [1.322, 2.47, 0.383], [9.609, 2.088, 8.571], [8.559, 4.71, 3.502], [7.33, 10.14, 10.196], [4.845, 4.533, 1.54], [2.672, 5.057, 7.498], [4.787, 10.176, 0.019], [5.826, 0.739, 3.328], [1.427, 3.182, 8.587], [9.086, 5.716, 5.965], [6.312, 8.629, 6.864], [2.641, 3.648, 1.989], [9.823, 0.548, 4.965], [10.055, 8.221, 8.288]], "O": [[2.397, 3.632, 7.598], [1.877, 3.213, 9.858], [0.86, 8.226, 8.06], [5.045, 1.772, 3.752], [0.363, 1.552, 0.139], [8.314, 4.9, 5.018], [8.377, 9.333, 10.086], [3.939, 3.5, 1.669], [1.89, 1.577, 5.754], [5.725, 4.4, 0.475], [1.076, 8.403, 2.606], [0.389, 5.327, 1.034], [7.362, 7.317, 0.355], [4.508, 2.968, 5.723], [8.59, 2.796, 9.043], [6.371, 7.793, 8.039], [2.226, 5.83, 8.482], [3.759, 1.101, 7.819], [4.152, 9.077, 0.511], [7.84, 2.006, 2.206], [3.698, 8.514, 8.46], [5.631, 5.595, 6.502], [0.274, 2.733, 8.119], [1.75, 2.659, 1.654], [9.034, 0.369, 6.063], [9.495, 7.759, 1.138], [0.528, 10.376, 4.876], [7.389, 3.53, 6.782], [9.548, 0.723, 8.334], [9.327, 1.259, 3.924], [6.459, 10.437, 4.169], [7.458, 0.903, 0.147], [0.126, 5.751, 3.365], [9.986, 10.472, 1.648], [3.234, 7.949, 2.76], [4.94, 6.39, 9.893], [8.027, 5.587, 2.694], [6.217, 7.839, 2.98], [1.795, 7.588, 0.039], [2.615, 9.82, 5.964], [4.339, 0.855, 10.093], [2.109, 4.757, 2.608], [5.498, 9.699, 6.895], [4.428, 6.847, 4.903], [4.863, 5.583, 2.338], [9.21, 9.023, 7.576], [1.678, 7.116, 4.522], [1.739, 10.289, 0.828], [3.277, 5.437, 6.373], [10.355, 6.123, 5.669], [8.516, 6.036, 7.099], [6.678, 5.013, 8.952], [7.035, 8.198, 5.815], [8.558, 8.447, 3.337], [6.019, 9.662, 9.924], [6.527, 3.427, 4.54], [9.196, 3.53, 3.312], [5.59, 2.383, 8.706], [5.978, 0.566, 1.928], [9.556, 7.382, 9.374]]}}, "run_times": ["melt and quench on the learned potential PET-MAD-S 1.6 (with VASP's single points, to correct its pressure), 6 runs (100 atoms): 6,078 to 7,622 s each on 4 vCPUs (AMD EPYC).", "r²SCAN+rVV10 relaxation in VASP, 6 runs (100 atoms): 202 to 413 s each on 16 vCPUs (AMD EPYC, Intel Xeon).", "r²SCAN response to a field in VASP, 4 runs (100 atoms): 561 to 1,023 s each on 16 vCPUs (AMD EPYC, Intel Xeon).", "r²SCAN response to a field in VASP (again, by damped steps, as the Born charges had missed their sum rule) (100 atoms): 1,677 s on 16 vCPUs (AMD EPYC).", "r²SCAN+rVV10 force constants in VASP, 4 runs (100 atoms): 340 to 597 s each on 16 vCPUs (AMD EPYC, Intel Xeon).", "r²SCAN+rVV10 elastic constants in VASP, 6 runs (100 atoms): 525 to 1,451 s each on 16 vCPUs (AMD EPYC, Intel Xeon).", "HSE06 levels in VASP, 4 runs (100 atoms): 97 to 158 s each on 16 vCPUs (AMD EPYC).", "r²SCAN optical spectrum in VASP, 4 runs (100 atoms): 298 to 844 s each on 16 vCPUs (AMD EPYC, Intel Xeon)."]}